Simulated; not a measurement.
{"formula": "C40H24S2", "space_group": "P-1", "property": "electric field gradients and quadrupole couplings", "method": {"name": "r²SCAN+rVV10", "program": "dft", "known_error": "In our tests on 74 crystals, 83 quadrupole couplings of various elements lay typically 10% from the measured ones, and within 25% four times in five, though small ones can be far off."}, "notes": ["The gradients are for atoms at rest. Vzz is the tensor's principal value of largest size. A coupling is the size of eQVzz/h, for the isotope's tabulated quadrupole moment Q (Stone, IAEA, INDC(NDS)-0833, 2021). A site's number counts its element's sites in the structure's order.", "Our tests had no ²H. Where water or a CH₃, NH₃ or NH₄ group turns, a measured coupling is an average, and can be far smaller."], "caution": "The crystal's structure or ground state is in some doubt; see the notes after the results.", "values": {"sites": {"C1": {"Vzz_1e21_V_per_m2": 2.18, "asymmetry": 0.24}, "C2": {"Vzz_1e21_V_per_m2": -2.06, "asymmetry": 0.28}, "C3": {"Vzz_1e21_V_per_m2": 2.23, "asymmetry": 0.09}, "C4": {"Vzz_1e21_V_per_m2": 2.97, "asymmetry": 0.16}, "C5": {"Vzz_1e21_V_per_m2": -1.92, "asymmetry": 0.56}, "C6": {"Vzz_1e21_V_per_m2": 2.86, "asymmetry": 0.12}, "C7": {"Vzz_1e21_V_per_m2": 2.71, "asymmetry": 0.15}, "C8": {"Vzz_1e21_V_per_m2": 2.84, "asymmetry": 0.08}, "C9": {"Vzz_1e21_V_per_m2": 2.94, "asymmetry": 0.14}, "C10": {"Vzz_1e21_V_per_m2": 2.37, "asymmetry": 0.34}, "C11": {"Vzz_1e21_V_per_m2": 2.48, "asymmetry": 0.42}, "C12": {"Vzz_1e21_V_per_m2": 2.71, "asymmetry": 0.21}, "C13": {"Vzz_1e21_V_per_m2": 2.37, "asymmetry": 0.5}, "C14": {"Vzz_1e21_V_per_m2": 2.95, "asymmetry": 0.15}, "C15": {"Vzz_1e21_V_per_m2": 1.92, "asymmetry": 0.1}, "C16": {"Vzz_1e21_V_per_m2": 2.48, "asymmetry": 0.42}, "C17": {"Vzz_1e21_V_per_m2": 2.84, "asymmetry": 0.08}, "C18": {"Vzz_1e21_V_per_m2": 2.84, "asymmetry": 0.33}, "C19": {"Vzz_1e21_V_per_m2": 2.67, "asymmetry": 0.19}, "C20": {"Vzz_1e21_V_per_m2": 1.91, "asymmetry": 0.51}, "H1": {"Vzz_1e21_V_per_m2": 2.95, "asymmetry": 0.08, "isotope": "2H", "quadrupole_coupling_size_MHz": 0.204, "highest_NQR_line_MHz": 0.157}, "H2": {"Vzz_1e21_V_per_m2": 2.92, "asymmetry": 0.06, "isotope": "2H", "quadrupole_coupling_size_MHz": 0.202, "highest_NQR_line_MHz": 0.154}, "H3": {"Vzz_1e21_V_per_m2": 2.9, "asymmetry": 0.05, "isotope": "2H", "quadrupole_coupling_size_MHz": 0.2, "highest_NQR_line_MHz": 0.153}, "H4": {"Vzz_1e21_V_per_m2": 2.89, "asymmetry": 0.06, "isotope": "2H", "quadrupole_coupling_size_MHz": 0.2, "highest_NQR_line_MHz": 0.153}, "H5": {"Vzz_1e21_V_per_m2": 2.92, "asymmetry": 0.06, "isotope": "2H", "quadrupole_coupling_size_MHz": 0.202, "highest_NQR_line_MHz": 0.154}, "H6": {"Vzz_1e21_V_per_m2": 2.9, "asymmetry": 0.06, "isotope": "2H", "quadrupole_coupling_size_MHz": 0.2, "highest_NQR_line_MHz": 0.153}, "H7": {"Vzz_1e21_V_per_m2": 2.86, "asymmetry": 0.07, "isotope": "2H", "quadrupole_coupling_size_MHz": 0.198, "highest_NQR_line_MHz": 0.152}, "H8": {"Vzz_1e21_V_per_m2": 2.88, "asymmetry": 0.06, "isotope": "2H", "quadrupole_coupling_size_MHz": 0.199, "highest_NQR_line_MHz": 0.152}, "H9": {"Vzz_1e21_V_per_m2": 2.92, "asymmetry": 0.06, "isotope": "2H", "quadrupole_coupling_size_MHz": 0.202, "highest_NQR_line_MHz": 0.155}, "H10": {"Vzz_1e21_V_per_m2": 2.88, "asymmetry": 0.07, "isotope": "2H", "quadrupole_coupling_size_MHz": 0.199, "highest_NQR_line_MHz": 0.153}, "H11": {"Vzz_1e21_V_per_m2": 2.88, "asymmetry": 0.06, "isotope": "2H", "quadrupole_coupling_size_MHz": 0.199, "highest_NQR_line_MHz": 0.152}, "H12": {"Vzz_1e21_V_per_m2": 2.88, "asymmetry": 0.06, "isotope": "2H", "quadrupole_coupling_size_MHz": 0.199, "highest_NQR_line_MHz": 0.152}, "S": {"Vzz_1e21_V_per_m2": 16.3, "asymmetry": 0.48, "Vzz_axis": "at 45° to its shortest bond (to C)", "isotope": "33S", "quadrupole_coupling_size_MHz": 27.3, "highest_NQR_line_MHz": 14.2}}}, "structure": {"cell": {"a": 7.283, "b": 8.545, "c": 11.755, "alpha": 71.64, "beta": 76.07, "gamma": 75.32}, "sites": [["C", "2i", 0.0239, 0.0229, 0.3015], ["C", "2i", 0.0288, 0.8994, 0.1512], ["C", "2i", 0.0571, 0.9698, 0.7981], ["C", "2i", 0.1711, 0.4204, 0.1469], ["C", "2i", 0.1723, 0.8874, 0.3262], ["C", "2i", 0.213, 0.5428, 0.5247], ["C", "2i", 0.2327, 0.3353, 0.2571], ["C", "2i", 0.2309, 0.4048, 0.6257], ["C", "2i", 0.2504, 0.3612, 0.0448], ["C", "2i", 0.2851, 0.8393, 0.4221], ["C", "2i", 0.2908, 0.6803, 0.5147], ["C", "2i", 0.32, 0.4083, 0.7171], ["C", "2i", 0.3732, 0.1889, 0.267], ["C", "2i", 0.3905, 0.2148, 0.0539], ["C", "2i", 0.3901, 0.9344, 0.4502], ["C", "2i", 0.388, 0.6819, 0.6054], ["C", "2i", 0.3972, 0.5463, 0.7087], ["C", "2i", 0.4357, 0.0962, 0.3853], ["C", "2i", 0.4509, 0.129, 0.1644], ["C", "2i", 0.4574, 0.8404, 0.5642], ["H", "2i", -0.004, 0.8732, 0.0749], ["H", "2i", 0.0246, 0.8867, 0.6455], ["H", "2i", 0.0599, 0.5328, 0.1417], ["H", "2i", 0.1411, 0.5434, 0.4539], ["H", "2i", 0.1743, 0.8714, 0.8307], ["H", "2i", 0.1692, 0.3811, 0.3367], ["H", "2i", 0.1761, 0.2944, 0.6335], ["H", "2i", 0.2031, 0.429, 0.9587], ["H", "2i", 0.3306, 0.3007, 0.7962], ["H", "2i", 0.4543, 0.1673, 0.975], ["H", "2i", 0.4419, 0.9864, 0.8278], ["H", "2i", 0.4651, 0.5448, 0.7815], ["S", "2i", 0.2083, 0.7677, 0.2253]], "relaxed_in": "r²SCAN+rVV10", "starting_structure": "a measured one from the Crystallography Open Database"}, "ground_state": {"method": "r²SCAN+rVV10", "program": "dft", "energy_above_hull_meV_per_atom": 191, "magnetic_order": "none"}, "notes_on_the_results": {"notes": ["By Löwdin's projections, S's p orbital along the axis of Vzz holds 0.96 electrons, and the two across it 1.49 each on average. These counts move charge from anions to cations, so they compare only between sites with like neighbours, and to about 0.03 electron. In our tests such counts followed large changes of a gradient, but not always those of about 10%.", "The remaining notes are on the crystal's structure and ground state.", "Its volume ends 5% smaller than in the measured structure from which it began. The calculation leaves out thermal and zero-point expansion.", "In our tests on crystals of molecules, so narrow a gap in r²SCAN+rVV10 was typically 25 to 40% narrower than HSE06's, which may itself be too narrow."]}, "run_times": {"this_property": ["r²SCAN+rVV10 single point with electric field gradients (66 atoms, 60 k-points): 22 s on 16 vCPUs (AMD EPYC).", "r²SCAN+rVV10 single point (66 atoms, 60 k-points): 37 s on 16 vCPUs (AMD EPYC).", "Together these used 16 vCPU-minutes."]}}